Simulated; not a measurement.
{"formula": "Ag2Al2Se3S", "space_group": "C2", "property": "point defect", "of": {"defect": "Se on S's site"}, "method": {"name": "r²SCAN supercell at one k-point, searched from several starting structures in PBEsol, corrected for its size, and set against HSE06's band edges", "program": "VASP 6.6.1, with our DFT code for the band edges and the permittivity, and pydefect 0.10.1 for the correction", "known_error": "This sort of defect wasn't checked systematically, but donors' levels deeper than 0.1 eV were 0.4 eV from measured ones on average, and anion vacancies' 0.6 eV; formation energies were 0.5 eV off for Schottky and Frenkel pairs, nearly all in halides, and a like calculation of neutral oxygen vacancies was 0.8 eV off."}, "notes": ["Charges from +2 to −2 were calculated, in a supercell of 48 atoms whose images lie 10.9 Å apart. There, at one mean-value k-point, away from Γ, VASP relaxed 15 defect structures with PBEsol, and then, with r²SCAN, the best at each charge that the defect held. A relaxation stops, often at its first step in the second functional, once it is predicted to gain under 4 meV more in the first or 8 meV in the second, and that gain is counted. One that runs out of steps may have up to 50 meV left. The size correction (after Kumagai and Oba) uses a static permittivity of 8.0 to 8.5 by axis.", "The remaining notes are on the crystal's structure and ground state.", "r²SCAN puts Cu's and Ag's filled d levels too high, so such a compound's gap is typically 0.6 to 1.1 eV too narrow, and can close."], "caution": "Some of these results are doubtful; see the notes after them.", "structure": {"cell": {"a": 12.223, "b": 5.982, "c": 5.883, "beta": 118.28}, "sites": [["Ag", "4c", 0.1158, 0, 0.8415], ["Al", "4c", 0.1233, 0.489, 0.3775], ["Se", "2a", 0, 0.7069, 0], ["Se", "4c", 0.2539, 0.7348, 0.7204], ["S", "2b", 0, 0.296, 0.5]], "relaxed_in": "r²SCAN", "starting_structure": "a calculated one from the Open Quantum Materials Database"}, "values": {"host_band_gap_eV": 2.5, "stable_charges": [0], "transition_levels": [], "formation_energy_with_fermi_level_at_valence_band_top_eV": {"+2": 0.61, "+1": 0.15, "0": -0.03}, "formation_energy_with_fermi_level_in_mid_gap_eV": -0.03, "growth_for_these_energies": {"favours_the_defect": "most", "chemical_potentials_from_elements_at_0_K_eV": {"Se": 0.0, "S": -0.34}, "in_equilibrium_with": ["solid AgAlS₂ from the Materials Project", "solid AgAlSe₂ from the Materials Project"]}}, "ground_state": {"method": "r²SCAN", "program": "our DFT code", "energy_above_hull_meV_per_atom": 3, "magnetic_order": "none"}, "notes_on_the_results": {"notes": ["Aligned by the mean electrostatic potential, HSE06's valence-band top lies 0.45 eV below r²SCAN's, and its conduction-band bottom 0.11 eV above r²SCAN's, whose gap is 1.94 eV with the supercell's settings. Unless it is said below, a deep level stays put while those edges move, so its depth changes by that edge's shift.", "The defect is neutral at every Fermi level, with no level in the gap. No positive state was found to be stable in the gap (though the crossing (+1/0) lies only 0.18 eV inside the valence band).", "At a charge of 0, it has 2 Al at 2.39 Å and 2 Ag at 2.64 Å, where S had 2 Al at 2.27 Å and 2 Ag at 2.55 Å.", "These energies put the crystal 3 meV per atom above its competing phases of other formulas, which is within the functional's error, so it is taken as level with them, which narrows the chemical potentials' range or fixes them.", "When neutral it costs about nothing, so it mixes freely with the host.", "At a charge of +2 and +1, where it isn't stable, the last carriers may be the band's own, which only so small a cell holds near the defect. An electron that might trap itself beside it wasn't sought. Only the nearest neighbours are listed, so longer bonds may be left out. HSE06 often makes so wide a gap too narrow, by a few tenths of an eV or, in the widest, by over 2 eV, so levels may lie further from one edge or both than is given, and one just inside the true gap may be missed. The edges' error also passes into the formation energies of charged states, and of those with a shallow or localised carrier."]}, "run_times": {"this_property": ["Our DFT code, r²SCAN single point (8 atoms, 60 k-points): 11 s on 4 vCPUs (AMD EPYC).", "Our DFT code, HSE06 single point with band energies (8 atoms, 60 k-points, bands at 3 k-points): 76 s on 16 vCPUs (AMD EPYC).", "Our DFT code, r²SCAN single point with band energies (8 atoms, 5×5×5 k-mesh, bands at 4 k-points): 15 s on 4 vCPUs (AMD EPYC).", "Our DFT code, r²SCAN DFPT Γ-point phonons, permittivity and Born charges with their ground state (8 atoms, 75 k-points, further k-points of its own for the field's response): 47 s on 16 vCPUs (AMD EPYC).", "pydefect, finite-size charge corrections, 14 runs: 3 s each on 4 vCPUs (AMD EPYC), summing to 42 s.", "Its runs, timed or not, include those on the perfect crystal, and any on an element, but not those behind its hull of competing phases."]}}